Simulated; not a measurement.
{"formula": "RbK2AgBr4", "space_group": "Cmcm", "property": "electric field gradients and quadrupole couplings", "method": {"name": "r²SCAN+rVV10", "program": "dft", "known_error": "In our tests on 74 crystals, 83 quadrupole couplings of various elements lay typically 10% from the measured ones, and within 25% four times in five, though small ones can be far off."}, "notes": ["The gradients are for atoms at rest. Vzz is the tensor's principal value of largest size. A coupling is the size of eQVzz/h, for the isotope's tabulated quadrupole moment Q (Stone, IAEA, INDC(NDS)-0833, 2021). A site's number counts its element's sites in the structure's order.", "The remaining notes are on the crystal's structure and ground state.", "r²SCAN+rVV10 puts Cu's and Ag's filled d levels too high, so such a compound's gap is typically 1 to 2 eV too narrow, and can close."], "caution": "Some of these results are doubtful; see the notes after them.", "values": {"sites": {"Rb": {"Vzz_1e21_V_per_m2": -1.02, "asymmetry": 0.06, "isotope": "87Rb", "quadrupole_coupling_size_MHz": 3.29, "highest_NQR_line_MHz": 1.65}, "K": {"Vzz_1e21_V_per_m2": 0.7, "asymmetry": 0.08, "isotope": "39K", "quadrupole_coupling_size_MHz": 1.02, "highest_NQR_line_MHz": 0.511}, "Ag": {"Vzz_1e21_V_per_m2": -1.08, "asymmetry": 0.1}, "Br1": {"Vzz_1e21_V_per_m2": 1.49, "asymmetry": 0.43, "Vzz_axis": "at 70° to its shortest bond (to K)", "isotope": "79Br", "quadrupole_coupling_size_MHz": 11.1, "highest_NQR_line_MHz": 5.74}, "Br2": {"Vzz_1e21_V_per_m2": 15.4, "asymmetry": 0.85, "Vzz_axis": "along a", "isotope": "79Br", "quadrupole_coupling_size_MHz": 115, "highest_NQR_line_MHz": 64.1}, "Br3": {"Vzz_1e21_V_per_m2": 12.3, "asymmetry": 0.0, "Vzz_axis": "towards a neighbouring Ag", "isotope": "79Br", "quadrupole_coupling_size_MHz": 91.9, "highest_NQR_line_MHz": 46.0}}}, "structure": {"cell": {"a": 4.565, "b": 15.24, "c": 15.799}, "sites": [["Rb", "4c", 0, 0.1168, 0.25], ["K", "8f", 0, 0.3682, 0.0554], ["Ag", "4c", 0, 0.8486, 0.25], ["Br", "4a", 0, 0, 0], ["Br", "4c", 0, 0.445, 0.25], ["Br", "8f", 0, 0.2696, 0.6236]], "relaxed_in": "r²SCAN+rVV10", "starting_structure": "a calculated one from the Alexandria database"}, "ground_state": {"method": "r²SCAN+rVV10", "program": "dft", "energy_above_hull_meV_per_atom": 25, "magnetic_order": "none"}, "notes_on_the_results": {"notes": ["By Löwdin's projections, Br1's p orbital along the axis of Vzz holds 1.94 electrons, and the two across it 1.93 each on average; Br2's p orbital along the axis of Vzz holds 1.82 electrons, and the two across it 1.92 each on average; Br3's p orbital along the axis of Vzz holds 1.85 electrons, and the two across it 1.94 each on average. These counts move charge from anions to cations, so they compare only between sites with like neighbours, and to about 0.03 electron. In our tests an imbalance of under 0.2 electron followed the gradient poorly.", "Where the asymmetry is near 1, Vzz's sign and axis say little."]}, "run_times": {"this_property": ["r²SCAN+rVV10 single point with electric field gradients (16 atoms, 80 k-points): 16 s on 16 vCPUs (Intel Xeon).", "r²SCAN+rVV10 single point (16 atoms, 80 k-points): 28 s on 16 vCPUs (Intel Xeon).", "Together these used 12 vCPU-minutes."]}}